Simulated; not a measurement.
{"formula": "Cu2HfTe3", "space_group": "C2/m", "property": "point defect", "of": {"defect": "Cu on Hf's site"}, "method": {"name": "DD-RSH-CAM supercell at one k-point, with the atoms held where r²SCAN left them after a search in PBEsol, and corrected for its size", "program": "VASP 6.6.1, with our DFT code for the band gap and the permittivities, and pydefect 0.10.1 for the correction", "known_error": "This sort of defect wasn't checked systematically, but donors' levels deeper than 0.1 eV were 0.4 eV from measured ones on average, and anion vacancies' 0.2 eV."}, "notes": ["Those differ slightly, which adds to the error of any difference between the runs, and can by itself fail a check.", "Charges from +1 to −3 were calculated, in a supercell of 48 atoms whose images lie 11.0 Å apart. There, at one mean-value k-point, away from Γ, VASP relaxed 18 defect structures with PBEsol, and then, with r²SCAN, the best at each charge that the defect held. A relaxation stops, often at its first step in the second functional, once it is predicted to gain under 4 meV more in the first or 8 meV in the second, and that gain is counted. One that runs out of steps may have up to 50 meV left. The size correction (after Kumagai and Oba) uses a static permittivity of 11 to 22 by axis, from our DFT code's perturbation theory with r²SCAN. That functional gives this crystal a direct gap of only 0.42 eV, so the permittivity is a rough one, from a coarse k-mesh that avoids the points of high symmetry.", "Where Cu has a partly filled d or f shell, its levels are less sure, since its structures and spins come from semilocal functionals, and a hybrid too can misplace such a shell.", "Each charge's spin was chosen at a k-point that splits degenerate levels, and in PBEsol unless another came close there, so a higher one may be the true one. Only the nearest neighbours are listed, so longer bonds may be left out.", "The remaining notes are on the crystal's structure and ground state.", "The ground state's two gaps alone don't show whether spin–orbit coupling has inverted the bands.", "r²SCAN puts Cu's and Ag's filled d levels too high, so such a compound's gap is typically 0.6 to 1.1 eV too narrow, and can close."], "caution": "Some of these results are doubtful; see the notes after them.", "structure": {"cell": {"a": 20.421, "b": 4.079, "c": 7.314, "beta": 98.89}, "sites": [["Cu", "4i", 0.0487, 0, 0.1492], ["Cu", "4i", 0.2859, 0, 0.5752], ["Hf", "4i", 0.3535, 0, 0.9469], ["Te", "4i", 0.0807, 0, 0.8226], ["Te", "4i", 0.2496, 0, 0.2176], ["Te", "4i", 0.4152, 0, 0.6389]], "relaxed_in": "r²SCAN", "starting_structure": "a measured one from the Crystallography Open Database"}, "values": {"host_band_gap_eV": 0.59, "stable_charges": null, "transition_levels": [{"charges": "0/-1", "above_valence_band_eV": null, "below_conduction_band_eV": null}, {"charges": "-1/-2", "above_valence_band_eV": null, "below_conduction_band_eV": null}]}, "ground_state": {"method": "r²SCAN", "program": "our DFT code", "energy_above_hull_meV_per_atom": 0, "magnetic_order": "none"}, "notes_on_the_results": {"notes": ["VASP then ran DD-RSH-CAM on five of the defect's structures and on the perfect cell, with the atoms held. Those are the states that were stable in r²SCAN or might become so, with any other spin that lay lowest in PBEsol but that neither of the two could hold, and the hybrid hasn't tested any other charge. The valence-band top is the perfect cell's highest level, moved by r²SCAN's step from its k-point to the true top, and the gap of 0.6 eV is DD-RSH-CAM's by our DFT code. These values leave out spin–orbit coupling, which narrows the ground state's gap by 0.10 eV. DD-RSH-CAM's share of exact exchange falls from 100% at short range to 7% at long range, which is the inverse of the crystal's electronic permittivity, and is half way between at 0.4 Å. Where a band edge is made of d levels whose shell isn't full, DD-RSH-CAM's gap can be far too wide: by 1 to 3 eV in the monoxides from MnO to NiO (Liu et al., 2020, J. Phys.: Condens. Matter 32, 015502). In our tests it is 0.7 eV too wide in TiO₂, whose shell is empty, and in LiCoO₂, whose cobalt has no moment, it is 6.5 eV where HSE06 gives 4.2. In our tests DD-RSH-CAM gives Cu₂O its measured gap, but makes those of CuCl, CuBr and CuI 0.5 to 0.8 eV too wide.", "The study in r²SCAN has these doubts. A separate search, for the crystal's doping limits, found this defect lower, with a formation energy at the valence-band top of 1.25 eV at a charge of −2. So which charges are stable isn't settled, nor is any level or energy that this undercuts. The closed shell at a charge of −3 didn't come out stable, but may be, since in r²SCAN the size correction and the valence-band top's move to HSE06's come to over two thirds of its level's height. The hybrid ran only on its structures, so a level beside a charge of −1 and −2 isn't settled here either.", "A carrier is widely spread in the hybrid. In so small a cell its exchange with itself and the size correction then make its level too deep, so that isn't settled. In our tests such acceptors came out 0.15 to 0.35 eV deeper than measured.", "As the Fermi level rises through the gap, the defect's charge seems to go from 0 to −1, then −2. (0/−1) isn't settled: at a charge of 0, a further hole may well be held like the one before it, but this method can't show by how much. (−1/−2) isn't settled, and came out 0.16 eV above the valence-band top and 0.43 eV below the conduction-band bottom. It isn't known whether the defect can turn positive.", "Counting from the valence-band top, the study from r²SCAN's energies, in HSE06's gap of 0.5 eV, has (0/−1) not settled; (−1/−2) at 0.08 eV. That puts (−1/−2) 0.47 eV below HSE06's conduction-band bottom. Not all of that study's levels are settled.", "At a charge of −2, with one unpaired electron and 54% of the atoms' spin on two Te, it has 5 Te at 2.56 to 3.29 Å and 2 Cu at 2.58 to 2.68 Å, where Hf had 6 Te at 2.74 to 3.12 Å and 3 Cu at 2.85 to 3.01 Å (of which 1 Cu is now 3.68 Å away and 1 Te is now 3.71 Å away), and lies 0.7 Å off the site. At a charge of −1, with two unpaired electrons and 37% of the atoms' spin on two Te, it has 5 Te at 2.56 to 3.29 Å and 2 Cu at 2.58 to 2.69 Å, where Hf had 6 Te at 2.74 to 3.12 Å and 3 Cu at 2.85 to 3.01 Å (of which 1 Cu is now 3.66 Å away and 1 Te is now 3.69 Å away), and lies 0.7 Å off the site.", "At a charge of −1 a carrier has a wide orbital, which in so small a cell gains up to 0.13 eV too much by exchange with itself, so it may be bound that much less.", "These further numbers aren't settled. By DD-RSH-CAM's own states, at 0, −1, −2 and −3, (0/−1) lies 0.01 eV inside the valence band. The energy of so spread a hole depends on the cell. At its one k-point, the perfect crystal's highest filled level lies 0.38 eV below the valence-band top, and the hole gains up to 0.13 eV by exchange with itself."]}, "run_times": {"this_property": ["Our DFT code, r²SCAN DFPT permittivity and Born charges with their ground state (12 atoms, 135 k-points, 375-point k-mesh for the density and further k-points of its own for the field's response): 16 s on one H100 GPU.", "Our DFT code, RPA@r²SCAN dielectric matrix at one q-point with its ground state (12 atoms, 4 k-points, 1,255 empty bands, 150 eV screening cutoff): 54 s on 16 vCPUs (AMD EPYC).", "Our DFT code, DD-RSH-CAM single point, 2 runs (12 atoms, 64 k-points): 5.0 to 5.3 min each on 16 vCPUs (AMD EPYC).", "Our DFT code, DD-RSH-CAM's screened stand-in single point with band energies, 3 runs (12 atoms, 64 k-points): from 8.4 min (bands at 3 k-points) to 11 min (bands at 11 k-points) on 16 vCPUs (AMD EPYC), summing to 30 min.", "Our DFT code, r²SCAN single point (12 atoms, 36 k-points): 8 s on 4 vCPUs (AMD EPYC 9R45).", "Our DFT code, HSE06 single point with band energies, 3 runs (12 atoms, 64 k-points): from 3.5 min (bands at 3 k-points) to 6.2 min (bands at 10 k-points) on 16 vCPUs (AMD EPYC), summing to 15 min.", "Our DFT code, HSE06 single point (12 atoms, 64 k-points): 3.0 min on 16 vCPUs (AMD EPYC).", "Our DFT code, r²SCAN single point with band energies (12 atoms, 80 k-points, bands at 4 k-points): 13 s on 4 vCPUs (Intel Xeon 6975P-C).", "Our DFT code, r²SCAN DFPT permittivity and Born charges with their ground state (12 atoms, 36 k-points): 3.2 min on 16 vCPUs (AMD EPYC).", "Our DFT code, r²SCAN DFPT Γ-point phonons with their ground state (12 atoms, 36 k-points): 29 min on 16 vCPUs (Intel Xeon).", "pydefect, finite-size charge corrections, 22 runs: 2 to 3 s each on 4 vCPUs (AMD EPYC), summing to 51 s.", "Its runs, timed or not, include those on the perfect crystal, and the semilocal search for the defect's structures."]}}